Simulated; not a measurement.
{"formula": "NbV2Mo6", "space_group": "P-1", "property": "relaxed structure and formation energy", "method": {"name": "r²SCAN", "program": "dft", "known_error": "On alloys and other crystals with few anions or none in our tests, it missed measured formation enthalpies by 0.05 eV per atom and volumes by 1.5% on average. Its competing phases and elements may have used any of our builds. Put on one zero, their energies agreed within 0.13 meV per atom in nine of ten, but about one magnetic run in fifty ended in another state."}, "notes": ["A learned potential took the relaxation's first steps, and DFT finished it. No distortion of lower symmetry was looked for, except any that an order of spins or orbitals brings, so the crystal may be unstable against one.", "The hull is built from a list of measured and predicted phases of these elements, in the same method. Most of those were relaxed by a learned potential and then loosely by DFT, which in a few left the potential's cell as it was.", "In our tests the cohesive energies of 22 transition metals missed by 0.4 eV per atom on average, and a compound carries its elements' errors in proportion.", "The states at the Fermi level are averaged over about 0.1 eV.", "A label such as Mo1 counts that element's sites, in the structure's order.", "The formation energy is relative to bcc Nb, bcc V and bcc Mo.", "Our list of phases has no other structure of this formula, so none was compared."], "values": {"formation_energy_eV_per_atom": -0.072, "energy_above_hull_meV_per_atom": 54, "cohesive_energy_eV_per_atom": 5.58, "band_gap_eV": 0.0, "states_at_fermi_level_per_eV_per_atom": 0.54, "unenhanced_sommerfeld_coefficient_mJ_per_K2_per_mol_of_atoms": 1.26, "density_g_per_cm3": 9.27, "volume_Å3_per_atom": 15.33, "magnetic_order": "none", "dimensions_of_bonding": 3, "is_polar": false, "nearest_neighbours_Å": {"V–V": 2.62, "V–Mo": 2.64, "Mo–Mo": 2.69, "Nb–Mo": 2.71}, "neighbours": {"Nb": "8 Mo (4 at 2.71, 2 at 3.14 and 2 at 3.15 Å), 2 Nb at 2.73 Å and 4 V (2 at 2.77 and 2 at 3.17 Å)", "V": "4 V (1 at 2.62, 2 at 2.73 and 1 at 3.05 Å), 8 Mo (4 at 2.64 to 2.71 and 4 at 3.08 to 3.14 Å) and 2 Nb at 2.77 and 3.17 Å", "Mo1": "4 V (2 at 2.64, 1 at 3.08 and 1 at 3.09 Å) and 10 Mo (6 at 2.69 to 2.76 and 4 at 3.10 to 3.18 Å)", "Mo2": "10 Mo at 2.69 to 3.17 Å, 2 V at 2.71 and 3.14 Å and 2 Nb at 2.71 and 3.14 Å", "Mo3": "10 Mo at 2.69 to 3.17 Å, 2 V at 2.71 and 3.14 Å and 2 Nb at 2.71 and 3.15 Å"}, "lowest_mixture_of_other_formulas": [{"formula": "VMo2", "space_group": "I4/mmm", "share_of_atoms": 0.667, "formation_energy_eV_per_atom": -0.131, "structure_is_from": "Alexandria"}, {"formula": "NbMo2", "space_group": "I4/mmm", "share_of_atoms": 0.333, "formation_energy_eV_per_atom": -0.114, "structure_is_from": "OQMD"}], "energy_above_that_mixture_meV_per_atom": 54}, "structure": {"cell": {"a": 2.731, "b": 6.77, "c": 7.673, "alpha": 100.85, "beta": 90.44, "gamma": 97.64}, "sites": [["Nb", "1a", 0, 0, 0], ["V", "2i", 0.3342, -0.0002, 0.66], ["Mo", "2i", 0.11, 0.3276, 0.5541], ["Mo", "2i", 0.222, 0.667, 0.1147], ["Mo", "2i", 0.4436, 0.3344, 0.2265]], "relaxed_in": "r²SCAN", "before_relaxation": {"source": "a calculated one from the Alexandria database", "space_group": "P-1", "cell": {"a": 2.735, "b": 6.825, "c": 7.72, "alpha": 100.9, "beta": 90.39, "gamma": 97.55}, "sites": [["Nb", "1a", 0, 0, 0], ["V", "2i", 0.3342, 0, 0.6605], ["Mo", "2i", 0.1102, 0.3276, 0.5541], ["Mo", "2i", 0.2223, 0.6668, 0.1146], ["Mo", "2i", 0.4446, 0.3343, 0.2266]]}}, "notes_on_the_results": {"notes": ["No lower state came from starting with parallel or opposed spins."]}, "run_times": {"relaxation_and_ground_state": ["The learned potential PET-OMat, first guess at the structure, which DFT may not use (9 atoms): 14 s on 4 vCPUs (AMD EPYC).", "r²SCAN single point (9 atoms, 72 k-points, spin-polarised): 19 s on 4 vCPUs (AMD EPYC).", "r²SCAN single point, 13 runs: from 7 s (9 atoms, 288 k-points, light settings) to 36 s (18 atoms, 160 k-points, spin-polarised, light settings) on 16 vCPUs (AMD EPYC), summing to 3.7 min.", "r²SCAN relaxation, 2 runs (9 atoms, 5 steps): 16 s (280 k-points) and 39 s (720 k-points) on 16 vCPUs (AMD EPYC).", "r²SCAN single point with band energies (9 atoms, 336 k-points, bands at 850 k-points): 22 s on 16 vCPUs (AMD EPYC).", "Together these used 81 vCPU-minutes."]}}